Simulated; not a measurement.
{"formula": "La2IrCu3Ga4", "space_group": "P-4m2", "property": "relaxed structure and formation energy", "method": {"name": "r²SCAN", "program": "dft", "known_error": "On alloys and other crystals with few anions or none in our tests, it missed measured formation enthalpies by 0.05 eV per atom and volumes by 1.5% on average. Its competing phases and elements may have used any of our builds. Put on one zero, their energies agreed within 0.13 meV per atom in nine of ten, but about one magnetic run in fifty ended in another state."}, "notes": ["A learned potential took the relaxation's first steps, and DFT finished it. No distortion of lower symmetry was looked for, except any that an order of spins or orbitals brings, so the crystal may be unstable against one.", "The values with spin–orbit coupling rest on a further run, with no atom moved. All the others leave it out.", "The hull is built from a list of measured and predicted phases of these elements, in the same method. Most of those were relaxed by a learned potential and then loosely by DFT, which in a few left the potential's cell as it was.", "In our tests the cohesive energies of 22 transition metals missed by 0.4 eV per atom on average, and a compound carries its elements' errors in proportion.", "The states at the Fermi level are averaged over about 0.1 eV.", "A label such as Cu1 counts that element's sites, in the structure's order.", "The formation energy is relative to double hcp La, fcc Ir, fcc Cu and α-Ga.", "Our list of phases has no other structure of this formula, so none was compared."], "values": {"formation_energy_eV_per_atom": -0.547, "energy_above_hull_meV_per_atom": 35, "cohesive_energy_eV_per_atom": 4.35, "band_gap_eV": 0.0, "states_at_fermi_level_per_eV_per_atom": 0.56, "unenhanced_sommerfeld_coefficient_mJ_per_K2_per_mol_of_atoms": 1.33, "density_g_per_cm3": 8.47, "volume_Å3_per_atom": 18.43, "magnetic_order": "none", "formation_energy_with_spin_orbit_eV_per_atom": -0.545, "band_gap_with_spin_orbit_eV": 0.0, "states_at_fermi_level_with_spin_orbit_per_eV_per_atom": 0.57, "dimensions_of_bonding": 3, "is_polar": false, "nearest_neighbours_Å": {"Cu–Ga": 2.48, "Ir–Ga": 2.49, "La–Cu": 3.26}, "neighbours": {"La": "6 Cu (4 at 3.26 and 2 at 3.31 Å), 8 Ga (4 at 3.26 and 4 at 3.32 Å) and 2 Ir at 3.31 Å", "Ir": "4 Ga at 2.49 Å, 4 Cu at 3.01 Å and 4 La at 3.31 Å [distorted cuboctahedron]", "Cu1": "4 Ga at 2.49 Å, 4 Ir at 3.01 Å and 4 La at 3.31 Å [distorted cuboctahedron]", "Cu2": "5 Ga (1 at 2.48 and 4 at 2.50 Å) and 4 La at 3.26 Å", "Ga1 and Ga2": "4 Cu at 2.50 Å, 4 Ga at 3.01 Å and 4 La at 3.32 Å [distorted cuboctahedron]", "Ga3": "3 Cu (1 at 2.48 and 2 at 2.49 Å), 2 Ir at 2.49 Å and 4 La at 3.26 Å"}, "shortest_distances_of_other_pairs_Å": {"Cu–Cu": 3.99}, "lowest_mixture_of_other_formulas": [{"formula": "LaGa2", "space_group": "P6/mmm", "share_of_atoms": 0.35, "formation_energy_eV_per_atom": -0.819, "structure_is_from": "the Materials Project"}, {"formula": "La2Ir3Ga5", "space_group": "Ibam", "share_of_atoms": 0.333, "formation_energy_eV_per_atom": -0.831, "structure_is_from": "Alexandria"}, {"formula": "LaCu13", "space_group": "Fm-3c", "share_of_atoms": 0.233, "formation_energy_eV_per_atom": -0.077, "structure_is_from": "the Materials Project"}, {"formula": "Cu", "share_of_atoms": 0.083}], "energy_above_that_mixture_meV_per_atom": 35}, "structure": {"cell": {"a": 4.259, "c": 10.158}, "sites": [["La", "2g", 0, 0.5, 0.2497], ["Ir", "1a", 0, 0, 0], ["Cu", "1b", 0.5, 0.5, 0], ["Cu", "2g", 0, 0.5, 0.6287], ["Ga", "1c", 0.5, 0.5, 0.5], ["Ga", "1d", 0, 0, 0.5], ["Ga", "2g", 0, 0.5, 0.8732]], "relaxed_in": "r²SCAN", "before_relaxation": {"source": "a calculated one from the Alexandria database", "space_group": "P-4m2", "cell": {"a": 4.275, "c": 10.308}, "sites": [["La", "2g", 0, 0.5, 0.248], ["Ir", "1a", 0, 0, 0], ["Cu", "1b", 0.5, 0.5, 0], ["Cu", "2g", 0, 0.5, 0.6306], ["Ga", "1c", 0.5, 0.5, 0.5], ["Ga", "1d", 0, 0, 0.5], ["Ga", "2g", 0, 0.5, 0.8719]]}}, "notes_on_the_results": {"notes": ["No lower state came from starting with parallel or opposed spins."]}, "run_times": {"relaxation_and_ground_state": ["The learned potential PET-MAD, first guess at the structure, which DFT may not use (10 atoms): 10 s on 4 vCPUs (Intel Xeon).", "r²SCAN single point, 8 runs (10 atoms): from 13 s (196 k-points, light settings) to 43 s (196 k-points, spin-polarised, light settings) on 4 vCPUs, summing to 3.4 min.", "r²SCAN single point, 4 runs (20 atoms, spin-polarised, light settings): from 17 s to 30 s (both of those: 108 k-points) on 16 vCPUs (AMD EPYC), summing to 85 s.", "r²SCAN relaxation (10 atoms, 216 k-points, 6 steps): 40 s on 4 vCPUs (AMD EPYC).", "r²SCAN relaxation (10 atoms, 486 k-points, 5 steps): 21 s on 16 vCPUs (AMD EPYC).", "r²SCAN single point with band energies (10 atoms, 256 k-points, bands at 126 k-points): 13 s on 16 vCPUs (AMD EPYC).", "r²SCAN single point with density of states (10 atoms, 147 k-points, 1,176-point k-mesh for the density of states): 29 s on 4 vCPUs (AMD EPYC).", "r²SCAN+SOC single point with density of states (10 atoms, 147 k-points, 1,176-point k-mesh for the density of states): 33 s on 16 vCPUs (AMD EPYC).", "Together these used 59 vCPU-minutes."]}}